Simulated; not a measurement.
{"formula": "KOsBr6", "space_group": "R-3m", "property": "band gap", "method": {"name": "HSE06, without phonons or spin–orbit coupling", "program": "dft", "known_error": "In our one test on a magnet of a 4d or 5d metal HSE06's gap was about 2 eV wider than the measured one, and in 44 magnetic insulators of 3d metals it missed by 0.7 eV on average."}, "notes": ["Whether the gap is direct is judged in the zone of the magnetic cell, which is twice as large as the crystal's primitive cell and folds its bands.", "Spin–orbit coupling, which is left out, may change this gap.", "The remaining notes are on the crystal's structure and ground state.", "The magnetic orders were compared without spin–orbit coupling, which is strong on Os, and can change which is lowest.", "r²SCAN+rVV10 can choose the wrong magnetic order, or give one to a crystal that really has none."], "structure": {"cell": {"a": 9.944, "c": 8.603}, "sites": [["K", "3a", 0, 0, 0], ["Os", "3b", 0, 0, 0.5], ["Br", "18h", 0.1165, 0.8835, 0.6658]], "relaxed_in": "r²SCAN+rVV10", "starting_structure": "a calculated one, made by putting other elements into a structure from the Materials Project or the Crystallography Open Database and relaxing it with the learned potential PET-OMat"}, "values": {"band_gap_eV": 1.27, "gap_type": "indirect", "least_direct_gap_eV": 1.41, "band_gap_with_spin_orbit_eV": null}, "ground_state": {"method": "r²SCAN+rVV10", "program": "dft", "energy_above_hull_meV_per_atom": 23, "band_gap_eV": 0.61, "band_gap_with_spin_orbit_eV": 0.56, "magnetic_order": "antiferromagnetic"}, "notes_on_the_results": {"notes": ["HSE06 with spin–orbit coupling isn't set up here for magnets. The change that the coupling makes in r²SCAN+rVV10 would leave a gap of 1.22 eV, but what it does to this partly filled shell there needn't hold in HSE06.", "The remaining notes are on the crystal's structure and ground state.", "The crystal's strongest bonds, judged by their lengths, formed chains before its relaxation, and now form a three-dimensional network.", "The crystal lies 23 meV per atom above another structure of this formula, one from Alexandria in space group C2/c."]}, "run_times": {"this_property": ["HSE06 single point with band energies (16 atoms, 3×3×3 k-mesh, bands at 3 k-points, spin-polarised): 65 s on 16 vCPUs (Intel Xeon)."]}}